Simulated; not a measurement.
{"formula": "AgGaS2", "space_group": "Pna2_1", "property": "point defect", "of": {"defect": "Ga on S's site", "site": ["S", "4a", 0.1001, 0.1404, 0.6097]}, "method": {"name": "HSE06 supercell at one k-point, with the atoms held where r²SCAN left them after a search in PBEsol, and corrected for its size", "program": "VASP 6.6.1, with our DFT code for the band gap and the permittivities, and pydefect 0.10.1 for the correction"}, "notes": ["VASP then ran HSE06 on six of the defect's structures and on the perfect cell, with the atoms held. Those are the states that were stable in r²SCAN or might become so, and the hybrid hasn't tested any other charge. The valence-band top is the perfect cell's highest level, moved by r²SCAN's step from its k-point to the true top, and the gap of 2.4 eV is HSE06's by our DFT code.", "The remaining notes are on the crystal's structure and ground state.", "r²SCAN puts Cu's and Ag's filled d levels too high, so such a compound's gap is typically 0.6 to 1.1 eV too narrow, and can close."], "caution": "Some of these results are doubtful; see the notes after them.", "structure": {"cell": {"a": 6.631, "b": 8.043, "c": 6.478}, "sites": [["Ag", "4a", 0.0856, 0.1263, 0], ["Ga", "4a", 0.0689, 0.6261, 0.008], ["S", "4a", 0.0589, 0.6083, 0.6545], ["S", "4a", 0.1001, 0.1404, 0.6097]], "relaxed_in": "r²SCAN", "starting_structure": "a guess, made by putting other elements into another crystal's structure, and relaxing or resizing it with learned potentials"}, "values": {"host_band_gap_eV": 2.38, "stable_charges": [3, 1, 0, -1], "further_charges_may_be_stable": true, "transition_levels": [{"charges": "+3/+1", "above_valence_band_eV": 0.54, "below_conduction_band_eV": 1.85}, {"charges": "+1/0", "above_valence_band_eV": 1.36, "below_conduction_band_eV": 1.02}, {"charges": "0/-1", "above_valence_band_eV": 1.99, "below_conduction_band_eV": 0.39}]}, "ground_state": {"method": "r²SCAN", "program": "our DFT code", "energy_above_hull_meV_per_atom": 0, "magnetic_order": "none"}, "notes_on_the_results": {"notes": ["Charges from +3 to −3 were calculated, in a supercell of 64 atoms whose images lie 12.3 Å apart. There, at one mean-value k-point, away from Γ, VASP relaxed 22 defect structures with PBEsol, and then, with r²SCAN, the best at each charge that the defect held. A relaxation stops, often at its first step in the second functional, once it is predicted to gain under 4 meV more in the first or 8 meV in the second, and that gain is counted. One that runs out of steps may have up to 50 meV left. The size correction (after Kumagai and Oba) uses a static permittivity of 8.7 to 9.1 by axis. Of two sites it is on the one that is lowest at a charge of −3, by 0.35 eV in PBEsol. Its other charges were started only there, and on another site its levels may differ.", "As the Fermi level rises through the gap, the defect's charge seems to go from +3 to +1, then 0, then −1. (+3/+1) lies 0.54 eV above the valence-band top and 1.85 eV below the conduction-band bottom. It takes more than one electron at once (negative U), and there the charge +2 lies 0.38 eV higher. (+1/0) lies 1.36 eV above the valence-band top and 1.02 eV below the conduction-band bottom. (0/−1) lies 1.99 eV above the valence-band top and 0.39 eV below the conduction-band bottom.", "Counting from the valence-band top, the study from r²SCAN's energies, in the same gap, has (+3/+1) at 0.50 eV; (+1/0) at 1.31 eV; (0/−1) at 1.94 eV.", "At a charge of −1, it has 2 Ga at 2.42 Å and 2 Ag at 2.50 to 2.68 Å, where S had 2 Ga at 2.29 Å and 2 Ag at 2.53 to 2.57 Å, and lies 0.4 Å off the site. At a charge of 0, with one unpaired electron and 50% of the atoms' spin on one Ga and one Ag, it has 2 Ga at 2.43 Å and 2 Ag at 2.59 to 2.81 Å, where S had 2 Ga at 2.29 Å and 2 Ag at 2.53 to 2.57 Å, and lies 0.3 Å off the site. At a charge of +1, it has 2 Ga at 2.45 to 2.48 Å and 2 Ag at 2.80 to 2.88 Å, where S had 2 Ga at 2.29 Å and 2 Ag at 2.53 to 2.57 Å. At a charge of +3, it has 2 Ag at 2.62 to 2.65 Å and 1 S at 2.82 Å, where S had 2 Ga at 2.29 Å and 2 Ag at 2.53 to 2.57 Å (of which 2 Ga are now 3.53 to 4.29 Å away), and lies 1.2 Å off the site, and 2 Ga atoms have moved 1.0 Å away from the defect's site.", "No charge more positive than +3 was calculated, though it may reach one, so a level may be missing. Only the nearest neighbours are listed, so longer bonds may be left out.", "The study in r²SCAN has these doubts, which the hybrid hasn't tested. A separate search, for the crystal's doping limits, found this defect lower, with a formation energy at the valence-band top of 4.53 eV at a charge of −1, though perhaps on another site. So a stable charge or a level may be missing or wrong here.", "Another form of this crystal is 3 meV per atom lower, so this one may be unstable to a distortion that this supercell can't hold."], "on_the_method": {"known_error": "This sort of defect wasn't checked systematically, but donors' levels deeper than 0.1 eV were 0.3 eV from measured ones on average, and anion vacancies' 0.5 eV."}}, "run_times": {"this_property": ["Our DFT code, r²SCAN single point (16 atoms, 36 k-points): 17 s on 4 vCPUs (AMD EPYC).", "Our DFT code, HSE06 single point with band energies (16 atoms, 36 k-points, bands at 1 k-point): 1.8 min on 16 vCPUs (AMD EPYC).", "Our DFT code, r²SCAN single point with band energies (16 atoms, 64 k-points, bands at 4 k-points): 21 s on 4 vCPUs (AMD EPYC).", "Our DFT code, r²SCAN DFPT Γ-point phonons, permittivity and Born charges with their ground state (16 atoms, 48 k-points, further k-points of its own for the field's response): 1.9 min on 16 vCPUs (AMD EPYC).", "pydefect, finite-size charge corrections, 30 runs: 2 to 3 s each on 4 vCPUs, summing to 61 s.", "Its runs, timed or not, include those on the perfect crystal, and the semilocal search for the defect's structures."]}}